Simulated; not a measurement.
{"material": "AlN with Ca on 16.7% of the cation sites and Zr on 16.7% of the cation sites, as a (0001) film at -2% biaxial strain", "series": ["AlN with 8 X on cation sites and 8 Zr on cation sites, in a cell of 48 formula units, as a film at -2% strain: the element X changes", "AlN with 8 Ca on cation sites and 8 X on cation sites, in a cell of 48 formula units, as a film at -2% strain: the element X changes", "AlN with n Ca on cation sites and n Zr on cation sites, in a cell of 48 formula units, as a film at -2% strain: the number n changes", "AlN with 8 Ca on cation sites and 8 Zr on cation sites, in a cell of 48 formula units, as a film: the strain changes"], "method": "Plane-wave PAW DFT in our DFT code, with static nuclei, in a neutral periodic cell of 48 formula units, Al32Ca8Zr8N48. Structures were searched with the learned potential PET-MAD, which also proposed the steps, and relaxed on r²SCAN+rVV10's forces at the k-point (¼, ¼, ¼). Values in r²SCAN, PBEsol and LDA are each relaxed again in that functional, on its own lattice, and HSE06's are single points on the r²SCAN+rVV10 structures. Energies, gaps and charges are taken on four k-points that include Γ, after a search for lower electronic states, which also tries spin in the main method, and in the others if the gap is narrow. A gap is between the last filled and the first empty level there, a defect's included. The smooth cutoff is centred at 570 eV, or 510 eV in HSE06. The film is a bulk cell with no surfaces, whose plane is held at this strain from the same composition's stress-free wurtzite phase (positive is tensile). Its height is free. The cations are in one fixed quasi-random arrangement. Coordinations are Hoppe's effective ones, with their weighted bond lengths. The layered structure is the wurtzite's own cell, relaxed with each column's mean buckling held at zero, so it needn't be a minimum. Two cells' levels are lined up by the mean electrostatic potential at their N atoms. There is no vibrational, surface or interface energy.", "known_errors": ["The checks against measurements give mean differences, for r²SCAN+rVV10 unless another method is named. Our marks were set beforehand. A value's is in brackets, and changes between compositions or stresses have to be within 50% of their size, with 80% going the right way.", "The lattice constant a, against AlScN and GaScN films: 0.8% off on 13 values (mark 1%); the changes are 31% off; 9 of 9 go the right way. This met our marks.", "The ratio c/a, against AlScN, AlBN, GaScN and ZnMgO films: 0.9% off on 20 values (mark 1.5%); the changes are 33% off; 12 of 12 go the right way. This met our marks.", "The HSE06 gap, against AlScN, AlBN, AlYN and ZnMgO films: 12% off on 13 values (mark 10%); the changes are 39% off; 7 of 8 go the right way. This missed our marks.", "The dopant's share past which rock salt is lower than wurtzite, against where it first appears in films: 33% off on 4 values (mark 25%). This missed our marks. It's 49% against 35 to 40% in AlScN, 37% against 58% in ZnMgO, and 19% against 30% in AlCrN.", "Other dopants weren't checked, nor the effects of vacancies or strain.", "VASP's r²SCAN+rVV10 differs by 1% on 7 energies (of 339 meV per formula unit on average).", "In undoped crystals, on 33 energies (of 350 meV per formula unit on average), the differences from the RPA are 3% for r²SCAN+rVV10, 5% for r²SCAN, 9% for PBEsol, 6% for LDA and 4% for HSE06.", "A doped cell's stress-free phases are searched twice, the second time harder. So a lower form may remain.", "Another quasi-random arrangement of the dopants changed 36 energies between phases by 5% on average, and 27 meV per formula unit at most."], "energy_over_the_wurtzite_phase_meV_per_formula_unit": {"layered hexagonal (held flat)": {"r²SCAN+rVV10": 426.4, "r²SCAN": 430.5, "PBEsol": 384.2, "LDA": 386.2, "HSE06": 422.5, "methods_agree_on_the_sign": "yes"}}, "lowest_of_these": {"r²SCAN+rVV10": "wurtzite", "r²SCAN": "wurtzite", "PBEsol": "wurtzite", "LDA": "wurtzite", "HSE06": "wurtzite"}, "changes": {"from": "AlN with Ca on 16.7% of the cation sites and Zr on 16.7% of the cation sites, as a (0001) film at 0% biaxial strain", "the layered hexagonal (held flat) phase's energy over the wurtzite phase's, in meV per formula unit": {"r²SCAN+rVV10": 118.9, "r²SCAN": 115.1, "PBEsol": 120.0, "LDA": 125.0, "HSE06": 116.7, "methods_agree_on_the_sign": "yes"}, "the wurtzite phase's gap, in eV": {"r²SCAN+rVV10": 0.04, "r²SCAN": 0.03, "PBEsol": 0.04, "LDA": 0.05, "HSE06": 0.03, "methods_agree_on_the_sign": "too close to tell"}, "the wurtzite phase's last filled and first empty levels, in eV": {"HSE06": [-0.03, 0.0]}}, "phases": {"wurtzite": {"search": "PET-MAD relaxed 17 starts, of which 17 kept this phase, and r²SCAN+rVV10 refined 1.", "r²SCAN+rVV10": {"a_A": 3.24, "c_A": 5.252, "c_over_a": 1.621, "mean_u": 0.381, "least_and_most_buckling_of_a_column_A": [0.3, 0.8], "volume_per_cation_site_A3": 23.87, "by_element": {"Al": {"coordination": 3.9, "bond_A": 1.898, "bader_charge_e": 2.49}, "Ca": {"coordination": 4.0, "bond_A": 2.263, "bader_charge_e": 1.42}, "Zr": {"coordination": 3.9, "bond_A": 2.056, "bader_charge_e": 2.25}, "N": {"coordination": 3.5, "bond_A": 1.934, "bader_charge_e": -2.27}}, "mean_stress_in_the_plane_GPa": -5.7}, "r²SCAN": {"a_A": 3.244, "c_A": 5.264}, "PBEsol": {"a_A": 3.244, "c_A": 5.248}, "LDA": {"a_A": 3.219, "c_A": 5.2}, "gap_eV": {"r²SCAN+rVV10": 1.95, "r²SCAN": 1.96, "PBEsol": 1.62, "LDA": 1.58, "HSE06": 2.7}}, "layered hexagonal (held flat)": {"r²SCAN+rVV10": {"a_A": 3.24, "c_A": 4.861, "c_over_a": 1.501, "mean_u": 0.5, "least_and_most_buckling_of_a_column_A": [0.0, 0.0], "volume_per_cation_site_A3": 22.09, "by_element": {"Al": {"coordination": 3.4, "bond_A": 1.824, "bader_charge_e": 2.5}, "Ca": {"coordination": 4.2, "bond_A": 2.207, "bader_charge_e": 1.39}, "Zr": {"coordination": 4.0, "bond_A": 2.045, "bader_charge_e": 2.29}, "N": {"coordination": 3.0, "bond_A": 1.867, "bader_charge_e": -2.28}}, "mean_stress_in_the_plane_GPa": -28.8}, "r²SCAN": {"a_A": 3.244, "c_A": 4.928}, "PBEsol": {"a_A": 3.244, "c_A": 4.767}, "LDA": {"a_A": 3.219, "c_A": 4.692}, "gap_eV": {"r²SCAN+rVV10": 1.76, "r²SCAN": 1.86, "PBEsol": 1.22, "LDA": 1.12, "HSE06": 2.43}, "last_filled_and_first_empty_levels'_shifts_from_the_wurtzite_phase_eV": {"HSE06": [0.14, -0.14]}}}, "r²SCAN+rVV10_structure_of_the_wurtzite_phase": {"cell_A": [[9.719, 0.0, 0.0], [0.0, 11.222, 0.0], [0.0, 0.0, 10.505]], "fractional_positions": {"Al": "0.9983 0.0123 0.9930; 0.1672 0.2425 0.0000; 0.0016 0.1556 0.2445; 0.9942 0.0096 0.5022; 0.1530 0.2585 0.5036; 0.9957 0.1710 0.7464; 0.1602 0.4144 0.7433; 0.9891 0.6729 0.2669; 0.1593 0.9299 0.2599; 0.9893 0.4996 0.5186; 0.9868 0.6688 0.7428; 0.1572 0.9191 0.7471; 0.3293 0.1662 0.2593; 0.5078 0.4066 0.2572; 0.5121 0.2514 0.4920; 0.3325 0.4954 0.0174; 0.5020 0.7387 0.9952; 0.5137 0.9241 0.2636; 0.5186 0.7522 0.5029; 0.5119 0.9025 0.7401; 0.8335 0.2445 0.9860; 0.6723 0.1567 0.2595; 0.6765 0.9975 0.5016; 0.8346 0.2453 0.5042; 0.6715 0.1643 0.7337; 0.8311 0.4117 0.7427; 0.6573 0.4948 0.9961; 0.8372 0.9237 0.2621; 0.6790 0.4994 0.5074; 0.8297 0.7566 0.5110; 0.6722 0.6640 0.7428; 0.8410 0.9260 0.7429", "Ca": "0.1624 0.4023 0.2492; 0.3446 0.9897 0.0025; 0.3447 0.0081 0.4894; 0.3302 0.1564 0.7354; 0.5085 0.4127 0.7523; 0.3391 0.6863 0.7661; 0.6678 0.0019 0.9903; 0.8084 0.7637 0.9853", "Zr": "0.9933 0.4959 0.9845; 0.1416 0.7604 0.0104; 0.1605 0.7566 0.5002; 0.5045 0.2502 0.0095; 0.3387 0.6740 0.2348; 0.3342 0.4907 0.4978; 0.8328 0.4065 0.2526; 0.6730 0.6684 0.2538", "N": "0.9971 0.9973 0.1851; 0.1643 0.2171 0.1773; 0.9960 0.1704 0.4313; 0.1432 0.4235 0.4596; 0.0034 0.0113 0.6819; 0.1381 0.2618 0.6813; 0.0019 0.1759 0.9335; 0.1772 0.4112 0.9473; 0.9804 0.5216 0.1833; 0.1478 0.7599 0.2156; 0.9822 0.6590 0.4482; 0.1384 0.9226 0.4345; 0.9945 0.5011 0.7047; 0.1339 0.7594 0.6897; 0.9974 0.6624 0.9211; 0.1465 0.9200 0.9305; 0.3386 0.9966 0.2341; 0.5071 0.2422 0.2124; 0.3266 0.2129 0.4341; 0.5283 0.4161 0.4368; 0.3339 0.9552 0.7004; 0.5226 0.2354 0.6624; 0.3320 0.1814 0.9485; 0.4908 0.4236 0.9697; 0.3563 0.4961 0.2033; 0.5134 0.7676 0.1796; 0.3503 0.6749 0.4384; 0.5359 0.9018 0.4357; 0.3112 0.4974 0.6841; 0.5311 0.7482 0.6726; 0.3235 0.6636 0.0005; 0.5117 0.8773 0.9148; 0.6740 0.0001 0.2105; 0.8347 0.2354 0.1766; 0.6770 0.1639 0.4381; 0.8369 0.4122 0.4502; 0.6736 0.9992 0.6849; 0.8352 0.2499 0.6849; 0.6728 0.1880 0.9137; 0.8150 0.4088 0.9334; 0.6624 0.4908 0.1833; 0.8413 0.7617 0.2099; 0.6774 0.6616 0.4472; 0.8402 0.9182 0.4474; 0.6963 0.5100 0.6795; 0.8320 0.7562 0.6939; 0.6368 0.6410 0.9242; 0.8592 0.9385 0.9148"}}, "run_times": ["one phase's search with PET-MAD, and its r²SCAN+rVV10 relaxations in our DFT code, 2 runs (96 atoms): 194 to 240 s each on 8 vCPUs (AMD EPYC).", "one phase's r²SCAN+rVV10 relaxations in our DFT code as a clamped film, with starts and steps from PET-MAD (96 atoms): 165 s on 8 vCPUs (Intel Xeon).", "one route's r²SCAN+rVV10 relaxations and elastic bands in our DFT code, with starts and steps from PET-MAD (96 atoms): 1,365 s on 8 vCPUs (AMD EPYC 9755).", "r²SCAN+rVV10 single points in our DFT code, with a search for lower electronic states and Bader charges (96 atoms): 577 s on 8 vCPUs (AMD EPYC 9755).", "the phases, bands and saddle relaxed again in r²SCAN, in our DFT code, with steps from PET-MAD (96 atoms): 765 s on 8 vCPUs (AMD EPYC 9755).", "r²SCAN single points in our DFT code, with a search for lower electronic states (96 atoms): 219 s on 8 vCPUs (AMD EPYC 9755).", "the phases, bands and saddle relaxed again in PBEsol, in our DFT code, with steps from PET-MAD (96 atoms): 769 s on 8 vCPUs (AMD EPYC 9755).", "PBEsol single points in our DFT code, with a search for lower electronic states (96 atoms): 58 s on 8 vCPUs (AMD EPYC 9755).", "the phases, bands and saddle relaxed again in LDA, in our DFT code, with steps from PET-MAD (96 atoms): 686 s on 8 vCPUs (AMD EPYC 9755).", "LDA single points in our DFT code, with a search for lower electronic states (96 atoms): 53 s on 8 vCPUs (AMD EPYC 9755).", "HSE06 single points in our DFT code, with a search for lower electronic states (96 atoms): 27 s on one H100."]}